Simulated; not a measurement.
{"formula": "Gd3Y13O24", "space_group": "P1", "property": "band gap", "method": {"name": "HSE06, without phonons or spin–orbit coupling", "program": "dft"}, "notes": ["The least direct gap is taken within one spin.", "HSE06's band edges were sought on its k-mesh, at points where the ground state's bands lie at or near their edges, and where its own levels pointed to a narrower gap. So a place that symmetry doesn't fix is usually taken from those bands, and is only rough.", "HSE06 with spin–orbit coupling isn't set up here for magnets.", "Coordinates of k are in the reciprocal axes of the conventional cell.", "The remaining notes are on the crystal's structure and ground state.", "r²SCAN can choose the wrong magnetic order, or give one to a crystal that really has none."], "caution": "The crystal's structure or ground state is in some doubt; see the notes after the results.", "structure": {"cell": {"a": 9.208, "b": 9.224, "c": 9.224, "alpha": 109.5, "beta": 109.43, "gamma": 109.44}, "sites": [["Gd", "1a", 0, 0, 0], ["Gd", "1a", 0.0318, 0.2173, 0.7483], ["Gd", "1a", 0.8128, 0.5308, 0.781], ["Y", "1a", 0.0321, 0.7165, 0.2502], ["Y", "1a", 0.0654, 0.5007, 0.5638], ["Y", "1a", 0.2506, 0.4686, 0.2832], ["Y", "1a", 0.2818, 0.2492, 0.5306], ["Y", "1a", 0.283, 0.7504, 0.032], ["Y", "1a", 0.3153, 0.0322, 0.7806], ["Y", "1a", 0.4981, 0.998, 0.4976], ["Y", "1a", 0.5309, 0.7827, 0.8137], ["Y", "1a", 0.532, 0.2816, 0.3131], ["Y", "1a", 0.564, 0.4995, 0.0642], ["Y", "1a", 0.7483, 0.966, 0.2804], ["Y", "1a", 0.7813, 0.25, 0.0333], ["Y", "1a", 0.781, 0.7483, 0.5294], ["O", "1a", 0.0104, 0.218, 0.4856], ["O", "1a", 0.0111, 0.4893, 0.303], ["O", "1a", 0.0216, 0.2639, 0.0031], ["O", "1a", 0.0462, 0.4827, 0.8028], ["O", "1a", 0.0523, 0.9752, 0.7678], ["O", "1a", 0.0555, 0.7918, 0.046], ["O", "1a", 0.239, 0.9784, 0.4994], ["O", "1a", 0.2533, 0.2109, 0.2636], ["O", "1a", 0.2722, 0.7823, 0.7928], ["O", "1a", 0.2931, 0.7178, 0.2705], ["O", "1a", 0.316, 0.2917, 0.8008], ["O", "1a", 0.3244, 0.5205, 0.5638], ["O", "1a", 0.51, 0.7068, 0.0203], ["O", "1a", 0.5111, 0.5209, 0.2916], ["O", "1a", 0.5206, 0.0198, 0.2592], ["O", "1a", 0.5413, 0.2381, 0.0624], ["O", "1a", 0.5499, 0.2773, 0.5705], ["O", "1a", 0.5543, 0.0116, 0.7608], ["O", "1a", 0.7369, 0.7383, 0.7567], ["O", "1a", 0.7476, 0.9854, 0.5387], ["O", "1a", 0.7709, 0.4772, 0.9921], ["O", "1a", 0.7889, 0.0208, 0.0728], ["O", "1a", 0.8126, 0.5091, 0.5171], ["O", "1a", 0.8237, 0.7601, 0.3023]], "relaxed_in": "r²SCAN", "starting_structure": "a calculated one from the Materials Project"}, "values": {"band_gap_eV": 5.52, "gap_type": "between opposite spins", "valence_top_at": "near k = (0.22, −0.19, 0.2)", "conduction_bottom_at": "Γ", "least_direct_gap_eV": 5.54, "least_direct_gap_at": "Γ", "band_gap_with_spin_orbit_eV": null}, "ground_state": {"method": "r²SCAN", "program": "dft", "energy_above_hull_meV_per_atom": 1, "band_gap_eV": 4.41, "magnetic_order": "ferrimagnetic", "kind_of_order_is_decided_in_this_method": false}, "notes_on_the_results": {"notes": ["The valence top is in the majority spin, and the conduction bottom in the other.", "At their nearest, the two edges' k-points lie 0.24 Å⁻¹ apart.", "The remaining notes are on the crystal's structure and ground state.", "The magnetic order is undecided, since the lowest states are too close to rank with confidence."], "on_the_method": {"known_error": "In our tests on crystals other than halides to which it gave 4 to 6 eV, HSE06 missed 14 measured band gaps by 0.4 eV on average, nearly always too narrow, and 28 edges of absorption by as much, either way."}}, "run_times": {"this_property": ["HSE06 single point with band energies (40 atoms, 2×2×2 k-mesh, bands at 1 k-point, spin-polarised): 56 s on 32 vCPUs (AMD EPYC)."]}}